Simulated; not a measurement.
{"material": "Lu₃Si₅ on F-terminated diamond(111)", "family": "contacts to diamond", "design": {"semiconductor": "diamond", "face": "(111)", "contact": "Lu3Si5", "termination": "F"}, "name": "Lu₃Si₅ on F-terminated diamond(111)", "semiconductor": "diamond", "semiconductor_face": "(111)", "contact": "Lu3Si5", "contact_structure": "AlB₂ type with ordered vacancies", "contact_space_group": "P-62m", "spin": "none, so any magnetic order is left out", "terminating_element": "F", "segregated_element": null, "method": "Periodic cells of alternating semiconductor and contact, each with two interfaces and its own orientation of the contact, which takes the strain. The learned potential PET-MAD chose each cell's endings and arrangement. Our DFT code then relaxed all but the semiconductor's middle in r²SCAN (PAW, 480 eV). A barrier joins r²SCAN's Fermi level to the bulk's HSE06 band edges through the electrostatic potential in that middle, with spin–orbit coupling in the valence edge. It and the interface energy are means of the cell's two interfaces. The interface energy is against the bulk semiconductor and the strained contact, whose strain energy is the learned potential's, at the chemical potentials given, which are in the middle of any range that is left free, and against the pure element for any added atoms. That with no reservoir has each cell at the potentials that favour it least, of those that the two crystals allow. A relaxation has settled once its forces are under 0.12 eV/Å and the next step promises under 0.03 eV, or once they are under 0.35 eV/Å and two steps have gained under 0.03 eV.", "check_against_measurements": {"summary": "This method failed its comparison with measurements on such contacts. Against published hole barriers of 38 contacts on bare or terminated diamond, it was 0.62 eV off (root mean square), and 0.31 eV too high on average. The difference between two contacts or terminations was 0.66 eV off, which ties with the 0.67 eV of predicting none. Compounds and interface energies are unchecked. That comparison came before terminated faces were made to keep their order, and a rerun of most of those cases was no better. The calculated gap is 5.30 eV, against a measured 5.47 (as quoted by Baumann and Nemanich, Journal of Applied Physics 83, 2072, 1998). So these values are this method's, and aren't known to be a real contact's.", "properties": {}}, "known_limit": "Where our DFT code holds a lanthanide's 4f shell in the core, it uses pslibrary's PAW files with an added f projector. That projector was set by agreement with VASP, so a repeat in VASP isn't wholly independent.", "notes": ["the interface energy includes the added atoms' binding, against their own gas or crystal, so it can be negative", "the 4f electrons of Lu are held in the core, as for a trivalent atom", "every interface is clean and at 0 K; the search lets the outer 3 to 4 Å of each crystal mix, which for a reactive metal can take up most or all of the contact, as that may be only 11 Å thick", "the search is short and can miss the lowest arrangement, and the barriers have no image lowering or band bending", "the k-mesh is shifted to leave out the zone's centre, so states at a band's very edge aren't sampled; a negative barrier means that the Fermi level lies in the band, and its size is rough", "VASP supplied the band edges' small steps from the k-mesh to the true extrema, and the spin–orbit shift", "each face has one terminating atom for each of its outer atoms, and the search favoured arrangements that keep that layer on it under the contact"], "caution": "Some of these results are doubtful; see the notes after them.", "electron_barrier_eV": 1.19, "hole_barrier_eV": 4.11, "hse06_band_gap_eV": 5.3, "interface_energy_J_per_m2": -5.59, "interface_energy_with_no_reservoir_J_per_m2": -5.32, "values_are": "means over the cells", "cells_without_a_result": 0, "barrier_standard_error_eV": 0.84, "barrier_standard_error_is": "from these cells' scatter", "chemical_potentials_against_the_elements_eV": {"C": 0.0, "Lu": -0.87, "Si": -0.52}, "cells": [{"contact_face": "(10-10)", "contact_strains_percent": [1.5, -7.0], "area_angstrom2": 49.4, "formula": "C198F18Lu14Si19", "electron_barrier_eV": 0.34, "hole_barrier_eV": 4.95, "interface_energy_J_per_m2": -5.37, "rough_electron_barriers_at_the_semiconductors_upper_and_lower_faces_from_the_field_in_its_middle_eV": [0.53, 0.16], "k_mesh": [4, 4, 1], "largest_force_eV_per_angstrom": 0.308, "relaxation_settled": false, "thickest_mixed_layer_angstrom": 0.0, "contact_atoms": 33, "contact_atoms_over_3.6_angstrom_from_the_semiconductors": 32, "structure_from_the_learned_potential": {"lattice_angstrom": [[7.553, 0.0, 0.0], [-3.777, 6.541, 0.0], [-2.783, 1.709, 39.205]], "species": ["Lu", "Lu", "Si", "Si", "Si", "Si", "Si", "Lu", "Lu", "F", "F", "F", "F", "F", "F", "F", "F", "F", "C", "C", "C", "C", "C", "C", "C", "C", "C", "C", "C", "C", "C", "C", "C", "C", "C", "C", "C", "C", "C", "C", "C", "C", "C", "C", "C", "C", "C", "C", "C", "C", "C", "C", "C", "C", "C", "C", "C", "C", "C", "C", "C", "C", "C", "C", "C", "C", "C", "C", "C", "C", "C", "C", "C", "C", "C", "C", "C", "C", "C", "C", "C", "C", "C", "C", "C", "C", "C", "C", "C", "C", "C", "C", "C", "C", "C", "C", "C", "C", "C", "C", "C", "C", "C", "C", "C", "C", "C", "C", "C", "C", "C", "C", "C", "C", "C", "C", "C", "C", "C", "C", "C", "C", "C", "C", "C", "C", "C", "C", "C", "C", "C", "C", "C", "C", "C", "C", "C", "C", "C", "C", "C", "C", "C", "C", "C", "C", "C", "C", "C", "C", "C", "C", "C", "C", "C", "C", "C", "C", "C", "C", "C", "C", "C", "C", "C", "C", "C", "C", "C", "C", "C", "C", "C", "C", "C", "C", "C", "C", "C", "C", "C", "C", "C", "C", "C", "C", "C", "C", "C", "C", "C", "C", "C", "C", "C", "C", "C", "C", "C", "C", "C", "C", "C", "C", "C", "C", "C", "C", "C", "C", "C", "C", "C", "C", "C", "C", "F", "F", "F", "F", "F", "F", "F", "F", "F", "Lu", "Lu", "Si", "Si", "Si", "Si", "Lu", "Lu", "Lu", "Lu", "Si", "Si", "Si", "Si", "Si", "Si", "Lu", "Lu", "Si", "Si", "Si", "Si", "Lu", "Lu"], "cartesian_positions_angstrom": [[2.229, 5.218, -16.094], [4.069, 1.966, -16.058], [-2.528, 4.663, -16.084], [6.788, 1.333, -15.767], [-0.525, 5.802, -15.647], [1.27, 2.534, -15.604], [3.877, 4.048, -14.217], [1.137, 0.153, -14.002], [-0.928, 3.5, -13.966], [0.008, 4.379, -11.938], [-1.258, 6.53, -11.94], [6.29, 2.171, -11.939], [1.26, 2.181, -11.927], [3.759, 6.55, -11.925], [1.254, 6.538, -11.911], [3.774, 2.18, -11.901], [2.507, 4.365, -11.902], [-2.5, 4.366, -11.88], [5.034, 0.003, -10.529], [0.001, 4.36, -10.504], [-1.26, 6.544, -10.509], [1.26, 2.178, -10.517], [3.777, 2.184, -10.518], [6.293, 2.183, -10.507], [2.514, 4.361, -10.516], [3.775, 6.543, -10.498], [-2.512, 4.363, -10.477], [0.002, 2.906, -10.04], [1.259, 0.729, -10.038], [3.777, 0.73, -10.031], [1.26, 5.094, -10.027], [6.29, 0.726, -10.034], [-1.256, 5.091, -10.021], [5.035, 2.906, -10.023], [3.774, 5.086, -10.024], [2.519, 2.909, -10.028], [3.776, 0.725, -8.48], [1.258, 5.089, -8.48], [6.292, 0.727, -8.48], [1.259, 0.729, -8.482], [-0.0, 2.908, -8.483], [-1.256, 5.092, -8.474], [3.774, 5.091, -8.476], [5.035, 2.905, -8.476], [2.518, 2.907, -8.48], [2.516, 5.815, -7.966], [5.033, 1.453, -7.965], [-0.002, 1.454, -7.972], [-1.257, 3.634, -7.965], [-2.519, 5.818, -7.964], [0.002, 5.815, -7.961], [2.52, 1.453, -7.967], [3.776, 3.635, -7.965], [1.259, 3.635, -7.967], [0.001, 5.815, -6.419], [-2.518, 5.816, -6.421], [1.259, 3.633, -6.423], [2.517, 5.813, -6.425], [-1.256, 3.634, -6.421], [2.518, 1.453, -6.422], [-0.0, 1.453, -6.424], [5.035, 1.453, -6.424], [3.776, 3.634, -6.424], [-1.261, 2.178, -5.912], [-1.26, 6.541, -5.906], [0.002, 4.359, -5.907], [5.036, 4.36, -5.91], [3.779, 2.18, -5.909], [-3.779, 6.54, -5.911], [1.262, 6.543, -5.91], [1.258, 2.179, -5.912], [2.518, 4.361, -5.909], [1.26, 6.541, -4.37], [-1.258, 2.179, -4.37], [2.519, 0.002, -4.366], [3.775, 2.18, -4.366], [1.261, 2.18, -4.371], [-2.519, 4.362, -4.369], [0.002, 4.36, -4.367], [0.0, -0.0, -4.369], [2.518, 4.36, -4.368], [5.036, 2.907, -3.853], [3.776, 5.088, -3.851], [6.293, 0.726, -3.853], [0.002, 2.905, -3.857], [-1.258, 5.088, -3.855], [1.259, 0.728, -3.855], [2.516, 2.908, -3.856], [1.261, 5.09, -3.854], [3.779, 0.726, -3.853], [5.036, 2.907, -2.313], [3.777, 5.088, -2.313], [6.294, 0.727, -2.313], [0.0, 2.907, -2.313], [-1.259, 5.088, -2.313], [1.259, 0.727, -2.313], [2.518, 2.907, -2.313], [1.259, 5.088, -2.313], [3.777, 0.727, -2.313], [-1.259, 3.634, -1.799], [-2.518, 5.814, -1.799], [0.0, 1.454, -1.799], [1.259, 3.634, -1.799], [0.0, 5.814, -1.799], [2.518, 1.454, -1.799], [3.777, 3.634, -1.799], [2.518, 5.814, -1.799], [5.036, 1.454, -1.799], [-1.259, 3.634, -0.257], [-2.518, 5.814, -0.257], [0.0, 1.454, -0.257], [1.259, 3.634, -0.257], [0.0, 5.814, -0.257], [2.518, 1.454, -0.257], [3.777, 3.634, -0.257], [2.518, 5.814, -0.257], [5.036, 1.454, -0.257], [0.0, 4.361, 0.257], [-1.259, 6.541, 0.257], [1.259, 2.18, 0.257], [2.518, 4.361, 0.257], [1.259, 6.541, 0.257], [3.777, 2.18, 0.257], [5.036, 4.361, 0.257], [0.0, 0.0, 0.257], [-1.259, 2.18, 0.257], [0.0, 4.361, 1.799], [-1.259, 6.541, 1.799], [1.259, 2.18, 1.799], [2.518, 4.361, 1.799], [1.259, 6.541, 1.799], [3.777, 2.18, 1.799], [5.036, 4.361, 1.799], [0.0, 0.0, 1.799], [-1.259, 2.18, 1.799], [1.259, 5.088, 2.313], [3.777, 0.727, 2.313], [2.518, 2.907, 2.313], [3.777, 5.088, 2.313], [6.294, 0.727, 2.313], [5.036, 2.907, 2.313], [-1.259, 5.088, 2.313], [1.259, 0.727, 2.313], [0.0, 2.907, 2.313], [1.257, 5.089, 3.855], [3.774, 0.721, 3.854], [2.52, 2.904, 3.855], [3.775, 5.087, 3.854], [6.294, 0.722, 3.859], [5.034, 2.907, 3.855], [-1.256, 5.085, 3.852], [1.258, 0.726, 3.851], [-0.003, 2.907, 3.85], [-2.516, 5.813, 4.361], [1.257, 3.632, 4.361], [-0.004, 5.811, 4.362], [5.034, 1.452, 4.363], [-1.26, 3.633, 4.362], [2.517, 1.451, 4.367], [2.517, 5.811, 4.364], [3.776, 3.633, 4.368], [-0.0, 1.453, 4.362], [2.519, 1.454, 5.906], [3.78, 3.632, 5.904], [0.001, 5.812, 5.902], [0.002, 1.454, 5.905], [5.036, 1.454, 5.907], [2.518, 5.811, 5.904], [-1.259, 3.633, 5.901], [1.261, 3.632, 5.905], [-2.515, 5.813, 5.905], [-0.001, 4.359, 6.412], [5.037, 4.358, 6.413], [2.52, -0.002, 6.416], [-1.258, 2.181, 6.414], [1.261, 6.538, 6.415], [2.52, 4.359, 6.414], [3.779, 2.182, 6.417], [1.262, 2.181, 6.417], [7.554, -0.001, 6.414], [1.259, 6.54, 7.959], [2.517, 4.361, 7.957], [5.037, 4.362, 7.955], [3.775, 2.18, 7.959], [6.3, 2.179, 7.958], [-1.257, 6.54, 7.958], [0.005, 4.361, 7.958], [3.778, 6.542, 7.958], [1.26, 2.183, 7.959], [3.779, 5.087, 8.464], [6.296, 0.727, 8.466], [2.518, 2.91, 8.47], [-1.258, 5.085, 8.468], [3.775, 0.726, 8.469], [1.26, 5.086, 8.471], [1.262, 0.728, 8.466], [5.038, 2.907, 8.461], [0.004, 2.909, 8.47], [3.774, 0.722, 10.015], [-1.25, 5.086, 10.019], [1.267, 0.732, 10.02], [5.041, 2.906, 10.017], [1.26, 5.084, 10.024], [2.518, 2.905, 10.025], [3.782, 5.09, 10.023], [0.002, 2.912, 10.025], [6.295, 0.727, 10.024], [-2.507, 5.819, 10.481], [5.029, 1.45, 10.477], [-1.254, 3.63, 10.496], [0.0, 1.454, 10.49], [3.778, 3.634, 10.488], [2.521, 5.813, 10.496], [1.262, 3.636, 10.518], [2.525, 1.456, 10.519], [0.006, 5.814, 10.514], [2.516, 1.458, 11.906], [1.273, 3.641, 11.908], [-2.478, 5.839, 11.903], [4.986, 1.433, 11.903], [0.008, 5.814, 11.903], [-1.261, 3.629, 11.916], [-0.003, 1.44, 11.916], [3.8, 3.628, 11.918], [2.528, 5.831, 11.923], [6.099, 2.067, 13.775], [3.969, 5.205, 13.782], [0.457, 0.956, 15.367], [-1.455, 4.291, 15.352], [4.044, 3.034, 15.447], [2.124, 6.346, 15.457], [3.2, 0.401, 15.734], [1.316, 3.663, 15.768], [6.034, 2.043, 17.424], [4.139, 5.288, 17.425], [1.267, 1.449, 17.57], [-0.596, 4.757, 17.541], [3.314, 2.632, 17.753], [1.452, 5.939, 17.801], [-0.118, 0.661, 19.445], [-1.847, 4.026, 19.424], [1.198, 3.587, 19.42], [3.075, 0.337, 19.426], [3.262, 2.62, 21.134], [1.494, 5.954, 20.887], [1.234, 1.442, 21.324], [-0.582, 4.752, 21.351], [4.175, 5.253, 21.436], [6.009, 2.086, 21.439]]}, "structure_relaxed_in_r2scan": {"lattice_angstrom": [[7.553, 0.0, 0.0], [-3.777, 6.541, 0.0], [-2.714, 1.762, 40.339]], "species": ["Lu", "Lu", "Si", "Si", "Si", "Si", "Si", "Lu", "Lu", "F", "F", "F", "F", "F", "F", "F", "F", "F", "C", "C", "C", "C", "C", "C", "C", "C", "C", "C", "C", "C", "C", "C", "C", "C", "C", "C", "C", "C", "C", "C", "C", "C", "C", "C", "C", "C", "C", "C", "C", "C", "C", "C", "C", "C", "C", "C", "C", "C", "C", "C", "C", "C", "C", "C", "C", "C", "C", "C", "C", "C", "C", "C", "C", "C", "C", "C", "C", "C", "C", "C", "C", "C", "C", "C", "C", "C", "C", "C", "C", "C", "C", "C", "C", "C", "C", "C", "C", "C", "C", "C", "C", "C", "C", "C", "C", "C", "C", "C", "C", "C", "C", "C", "C", "C", "C", "C", "C", "C", "C", "C", "C", "C", "C", "C", "C", "C", "C", "C", "C", "C", "C", "C", "C", "C", "C", "C", "C", "C", "C", "C", "C", "C", "C", "C", "C", "C", "C", "C", "C", "C", "C", "C", "C", "C", "C", "C", "C", "C", "C", "C", "C", "C", "C", "C", "C", "C", "C", "C", "C", "C", "C", "C", "C", "C", "C", "C", "C", "C", "C", "C", "C", "C", "C", "C", "C", "C", "C", "C", "C", "C", "C", "C", "C", "C", "C", "C", "C", "C", "C", "C", "C", "C", "C", "C", "C", "C", "C", "C", "C", "C", "C", "C", "C", "C", "C", "C", "F", "F", "F", "F", "F", "F", "F", "F", "F", "Lu", "Lu", "Si", "Si", "Si", "Si", "Lu", "Lu", "Lu", "Lu", "Si", "Si", "Si", "Si", "Si", "Si", "Lu", "Lu", "Si", "Si", "Si", "Si", "Lu", "Lu"], "cartesian_positions_angstrom": [[2.235, 5.184, -16.949], [4.056, 1.992, -16.949], [-2.549, 4.651, -16.881], [6.736, 1.295, -16.632], [-0.512, 5.862, -16.508], [1.238, 2.512, -16.557], [3.967, 4.053, -14.889], [1.1, 0.162, -15.026], [-0.846, 3.544, -15.009], [0.002, 4.363, -11.899], [-1.241, 6.534, -11.9], [6.299, 2.169, -11.901], [1.256, 2.177, -11.9], [3.783, 6.55, -11.894], [1.257, 6.545, -11.894], [3.798, 2.176, -11.892], [2.521, 4.353, -11.88], [-2.504, 4.354, -11.881], [5.038, -0.002, -10.532], [0.008, 4.362, -10.524], [-1.249, 6.537, -10.528], [1.262, 2.178, -10.526], [3.785, 2.179, -10.53], [6.302, 2.175, -10.527], [2.524, 4.354, -10.52], [3.786, 6.542, -10.521], [-2.513, 4.358, -10.516], [0.003, 2.908, -10.029], [1.27, 0.726, -10.027], [3.78, 0.727, -10.027], [1.267, 5.088, -10.025], [6.298, 0.722, -10.028], [-1.254, 5.084, -10.026], [5.044, 2.903, -10.025], [3.78, 5.088, -10.022], [2.523, 2.898, -10.024], [3.781, 0.726, -8.478], [1.263, 5.086, -8.476], [6.299, 0.725, -8.477], [1.262, 0.724, -8.476], [0.004, 2.906, -8.477], [-1.254, 5.086, -8.476], [3.78, 5.086, -8.475], [5.04, 2.906, -8.478], [2.522, 2.906, -8.476], [2.522, 5.813, -7.964], [5.04, 1.453, -7.966], [0.003, 1.452, -7.964], [-1.255, 3.632, -7.963], [-2.514, 5.812, -7.963], [0.004, 5.813, -7.965], [2.521, 1.452, -7.966], [3.781, 3.632, -7.962], [1.262, 3.632, -7.962], [0.003, 5.815, -6.423], [-2.514, 5.813, -6.421], [1.262, 3.633, -6.42], [2.521, 5.813, -6.422], [-1.255, 3.634, -6.421], [2.521, 1.452, -6.424], [0.003, 1.451, -6.422], [5.04, 1.452, -6.424], [3.781, 3.632, -6.42], [-1.256, 2.18, -5.911], [-1.256, 6.54, -5.909], [0.003, 4.362, -5.909], [5.039, 4.36, -5.909], [3.78, 2.178, -5.91], [-3.774, 6.539, -5.908], [1.262, 6.541, -5.909], [1.262, 2.178, -5.91], [2.521, 4.36, -5.909], [1.262, 6.54, -4.367], [-1.255, 2.18, -4.369], [2.52, -0.001, -4.367], [3.779, 2.18, -4.368], [1.261, 2.179, -4.368], [-2.515, 4.36, -4.367], [0.002, 4.36, -4.368], [0.003, -0.001, -4.367], [2.52, 4.36, -4.367], [5.038, 2.906, -3.855], [3.778, 5.087, -3.854], [6.297, 0.727, -3.855], [0.003, 2.907, -3.854], [-1.257, 5.087, -3.854], [1.262, 0.727, -3.854], [2.519, 2.906, -3.854], [1.26, 5.087, -3.854], [3.779, 0.726, -3.854], [5.036, 2.907, -2.313], [3.777, 5.088, -2.313], [6.294, 0.727, -2.313], [0.0, 2.907, -2.313], [-1.259, 5.088, -2.313], [1.259, 0.727, -2.313], [2.518, 2.907, -2.313], [1.259, 5.088, -2.313], [3.777, 0.727, -2.313], [-1.259, 3.634, -1.799], [-2.518, 5.814, -1.799], [0.0, 1.454, -1.799], [1.259, 3.634, -1.799], [0.0, 5.814, -1.799], [2.518, 1.454, -1.799], [3.777, 3.634, -1.799], [2.518, 5.814, -1.799], [5.036, 1.454, -1.799], [-1.259, 3.634, -0.257], [-2.518, 5.814, -0.257], [0.0, 1.454, -0.257], [1.259, 3.634, -0.257], [0.0, 5.814, -0.257], [2.518, 1.454, -0.257], [3.777, 3.634, -0.257], [2.518, 5.814, -0.257], [5.036, 1.454, -0.257], [0.0, 4.361, 0.257], [-1.259, 6.541, 0.257], [1.259, 2.18, 0.257], [2.518, 4.361, 0.257], [1.259, 6.541, 0.257], [3.777, 2.18, 0.257], [5.036, 4.361, 0.257], [0.0, 0.0, 0.257], [-1.259, 2.18, 0.257], [0.0, 4.361, 1.799], [-1.259, 6.541, 1.799], [1.259, 2.18, 1.799], [2.518, 4.361, 1.799], [1.259, 6.541, 1.799], [3.777, 2.18, 1.799], [5.036, 4.361, 1.799], [0.0, 0.0, 1.799], [-1.259, 2.18, 1.799], [1.259, 5.088, 2.313], [3.777, 0.727, 2.313], [2.518, 2.907, 2.313], [3.777, 5.088, 2.313], [6.294, 0.727, 2.313], [5.036, 2.907, 2.313], [-1.259, 5.088, 2.313], [1.259, 0.727, 2.313], [0.0, 2.907, 2.313], [1.258, 5.09, 3.856], [3.774, 0.725, 3.856], [2.519, 2.908, 3.856], [3.78, 5.091, 3.858], [6.296, 0.729, 3.857], [5.038, 2.91, 3.856], [-1.26, 5.089, 3.855], [1.258, 0.726, 3.854], [-0.0, 2.909, 3.859], [-2.514, 5.817, 4.378], [1.261, 3.638, 4.368], [-0.0, 5.814, 4.37], [5.034, 1.454, 4.366], [-1.259, 3.638, 4.372], [2.517, 1.455, 4.367], [2.517, 5.817, 4.37], [3.778, 3.635, 4.371], [0.002, 1.455, 4.369], [2.522, 1.456, 5.91], [3.777, 3.636, 5.914], [0.005, 5.817, 5.912], [-0.001, 1.456, 5.91], [5.039, 1.458, 5.908], [2.517, 5.818, 5.912], [-1.259, 3.635, 5.914], [1.264, 3.639, 5.912], [-2.515, 5.816, 5.917], [0.001, 4.362, 6.428], [5.036, 4.362, 6.425], [2.521, 0.002, 6.424], [-1.257, 2.183, 6.432], [1.261, 6.548, 6.426], [2.522, 4.366, 6.43], [3.78, 2.183, 6.425], [1.26, 2.183, 6.425], [7.555, 0.002, 6.422], [1.26, 6.546, 7.969], [2.523, 4.366, 7.972], [5.04, 4.362, 7.967], [3.779, 2.182, 7.968], [6.296, 2.182, 7.976], [-1.253, 6.545, 7.968], [0.0, 4.363, 7.972], [3.778, 6.548, 7.964], [1.259, 2.182, 7.969], [3.782, 5.094, 8.481], [6.296, 0.726, 8.487], [2.52, 2.911, 8.477], [-1.257, 5.091, 8.481], [3.779, 0.731, 8.492], [1.262, 5.092, 8.478], [1.262, 0.73, 8.479], [5.034, 2.911, 8.486], [0.004, 2.911, 8.48], [3.81, 0.748, 10.057], [-1.253, 5.091, 10.036], [1.261, 0.734, 10.033], [5.038, 2.881, 10.049], [1.266, 5.092, 10.031], [2.522, 2.917, 10.03], [3.774, 5.09, 10.044], [0.0, 2.912, 10.033], [6.271, 0.749, 10.05], [-2.516, 5.819, 10.502], [5.046, 1.464, 10.6], [-1.265, 3.63, 10.52], [-0.008, 1.458, 10.518], [3.789, 3.632, 10.514], [2.519, 5.833, 10.513], [1.259, 3.637, 10.536], [2.527, 1.461, 10.522], [0.008, 5.824, 10.527], [2.499, 1.489, 11.882], [1.242, 3.625, 11.911], [-2.497, 5.829, 11.92], [3.756, 0.752, 13.794], [0.017, 5.793, 11.889], [-1.269, 3.624, 11.924], [-0.016, 1.456, 11.92], [3.796, 3.633, 11.933], [2.528, 5.836, 11.93], [5.527, 1.778, 13.678], [4.047, 5.245, 13.969], [0.401, 1.08, 15.412], [-1.392, 4.241, 15.403], [4.097, 3.118, 15.72], [2.203, 6.327, 15.663], [3.235, 0.43, 15.839], [1.366, 3.696, 15.987], [6.085, 2.071, 17.526], [4.213, 5.355, 17.515], [1.317, 1.478, 17.698], [-0.568, 4.759, 17.702], [3.312, 2.692, 17.968], [1.45, 5.949, 17.972], [0.086, 0.81, 19.632], [-1.752, 4.1, 19.631], [1.199, 3.606, 19.665], [3.086, 0.354, 19.649], [3.301, 2.662, 21.388], [1.459, 5.967, 21.287], [1.309, 1.475, 21.59], [-0.556, 4.76, 21.598], [4.218, 5.317, 21.706], [6.076, 2.11, 21.717]]}}, {"contact_face": "(0001)", "contact_strains_percent": [3.3, 3.3], "area_angstrom2": 38.4, "formula": "C126F14Lu10Si15", "electron_barrier_eV": 2.03, "hole_barrier_eV": 3.26, "interface_energy_J_per_m2": -5.81, "rough_electron_barriers_at_the_semiconductors_upper_and_lower_faces_from_the_field_in_its_middle_eV": [1.9, 2.17], "k_mesh": [6, 6, 1], "largest_force_eV_per_angstrom": 0.318, "relaxation_settled": true, "thickest_mixed_layer_angstrom": 0.0, "contact_atoms": 25, "contact_atoms_over_3.6_angstrom_from_the_semiconductors": 25, "structure_from_the_learned_potential": {"lattice_angstrom": [[-1.259, 6.541, 0.0], [-5.035, -4.361, 0.0], [-1.249, 0.645, 34.91]], "species": ["Si", "Si", "Si", "Si", "Si", "Lu", "Lu", "F", "F", "F", "F", "F", "F", "F", "C", "C", "C", "C", "C", "C", "C", "C", "C", "C", "C", "C", "C", "C", "C", "C", "C", "C", "C", "C", "C", "C", "C", "C", "C", "C", "C", "C", "C", "C", "C", "C", "C", "C", "C", "C", "C", "C", "C", "C", "C", "C", "C", "C", "C", "C", "C", "C", "C", "C", "C", "C", "C", "C", "C", "C", "C", "C", "C", "C", "C", "C", "C", "C", "C", "C", "C", "C", "C", "C", "C", "C", "C", "C", "C", "C", "C", "C", "C", "C", "C", "C", "C", "C", "C", "C", "C", "C", "C", "C", "C", "C", "C", "C", "C", "C", "C", "C", "C", "C", "C", "C", "C", "C", "C", "C", "C", "C", "C", "C", "C", "C", "C", "C", "C", "C", "C", "C", "C", "C", "C", "C", "C", "C", "C", "C", "F", "F", "F", "F", "F", "F", "F", "Lu", "Lu", "Si", "Si", "Si", "Si", "Si", "Lu", "Lu", "Lu", "Si", "Si", "Si", "Si", "Si", "Lu", "Lu", "Lu"], "cartesian_positions_angstrom": [[-4.338, 3.665, -13.53], [-5.197, -0.781, -13.512], [-1.887, -0.147, -13.502], [-2.224, 2.252, -13.502], [-5.774, 1.571, -13.496], [-5.19, -2.922, -11.748], [-2.35, 4.394, -11.741], [-2.533, -1.452, -9.88], [-5.033, -1.438, -9.877], [-2.526, 2.887, -9.875], [-5.037, 2.909, -9.888], [-1.221, 5.104, -9.864], [-1.293, 0.697, -9.867], [-3.772, 0.73, -9.851], [-3.777, 0.726, -8.466], [-2.518, -1.458, -8.448], [-5.037, 2.908, -8.456], [-5.037, -1.454, -8.441], [-2.521, 2.903, -8.443], [-1.265, 0.722, -8.434], [-1.253, 5.087, -8.433], [-5.036, -2.911, -7.977], [-3.775, -0.726, -7.977], [-3.777, 3.631, -7.976], [-1.258, -0.734, -7.975], [-5.031, 1.454, -7.976], [-1.265, 3.631, -7.972], [-2.523, 1.45, -7.973], [-3.779, -0.73, -6.418], [-5.036, -2.909, -6.413], [-5.035, 1.459, -6.424], [-1.258, 3.634, -6.411], [-3.779, 3.629, -6.414], [-1.262, -0.729, -6.416], [-2.514, 1.455, -6.42], [-5.035, 0.007, -5.908], [-3.775, 2.174, -5.909], [-1.259, 2.179, -5.902], [-2.521, 4.359, -5.907], [-0.0, -0.004, -5.908], [-3.777, -2.182, -5.903], [-2.52, 0.001, -5.908], [-5.037, -0.001, -4.364], [-1.255, 2.182, -4.361], [-3.779, 2.177, -4.367], [-2.522, 4.356, -4.363], [-1.263, 6.54, -4.366], [-2.521, -0.003, -4.364], [-3.775, -2.183, -4.362], [-5.03, -1.454, -3.853], [-1.263, 5.087, -3.856], [-3.779, 0.723, -3.853], [-5.038, 2.905, -3.855], [-1.262, 0.725, -3.857], [-2.52, 2.9, -3.854], [-2.519, -1.455, -3.852], [-5.036, -1.454, -2.313], [-1.259, 5.088, -2.313], [-3.777, 0.727, -2.313], [-5.036, 2.907, -2.313], [-1.259, 0.727, -2.313], [-2.518, 2.907, -2.313], [-2.518, -1.454, -2.313], [-3.777, -0.727, -1.799], [-5.036, 1.454, -1.799], [-2.518, 1.454, -1.799], [-3.777, 3.634, -1.799], [-5.036, -2.907, -1.799], [-1.259, 3.634, -1.799], [-1.259, -0.727, -1.799], [-3.777, -0.727, -0.257], [-5.036, 1.454, -0.257], [-2.518, 1.454, -0.257], [-3.777, 3.634, -0.257], [-5.036, -2.907, -0.257], [-1.259, 3.634, -0.257], [-1.259, -0.727, -0.257], [-2.518, 0.0, 0.257], [-3.777, 2.18, 0.257], [-1.259, 2.18, 0.257], [-2.518, 4.361, 0.257], [-3.777, -2.18, 0.257], [-5.036, 0.0, 0.257], [-1.259, 6.541, 0.257], [-2.518, 0.0, 1.799], [-3.777, 2.18, 1.799], [-1.259, 2.18, 1.799], [-2.518, 4.361, 1.799], [-3.777, -2.18, 1.799], [-5.036, 0.0, 1.799], [-1.259, 6.541, 1.799], [-1.259, 0.727, 2.313], [-2.518, 2.907, 2.313], [-5.036, -1.454, 2.313], [-1.259, 5.088, 2.313], [-2.518, -1.454, 2.313], [-3.777, 0.727, 2.313], [-5.036, 2.907, 2.313], [-1.261, 0.727, 3.853], [-2.515, 2.905, 3.853], [-5.034, -1.456, 3.851], [-1.257, 5.09, 3.856], [-2.516, -1.455, 3.857], [-3.778, 0.724, 3.857], [-5.035, 2.908, 3.853], [-1.256, -0.726, 4.368], [-5.036, -2.908, 4.364], [-3.778, -0.73, 4.363], [-5.034, 1.456, 4.365], [-3.774, 3.63, 4.364], [-2.519, 1.454, 4.368], [-1.255, 3.633, 4.358], [-3.779, -0.731, 5.905], [-1.267, -0.724, 5.912], [-3.776, 3.634, 5.905], [-2.52, 1.453, 5.909], [-5.037, 1.454, 5.909], [-5.041, -2.908, 5.908], [-1.263, 3.634, 5.904], [-2.519, 4.362, 6.418], [-5.038, -4.363, 6.417], [-5.035, -0.002, 6.412], [-3.779, -2.185, 6.414], [-3.778, 2.182, 6.414], [-2.527, 0.001, 6.417], [-1.263, 2.182, 6.421], [-6.3, 2.18, 7.975], [-2.525, -0.006, 7.968], [-2.524, 4.366, 7.976], [-3.782, -2.172, 7.969], [-1.269, 2.183, 7.982], [-3.785, 2.185, 7.974], [-5.042, 0.003, 7.976], [-1.269, 0.724, 8.432], [-3.779, 0.73, 8.439], [-5.043, 2.917, 8.431], [-2.527, 2.912, 8.447], [-1.262, 5.09, 8.448], [-5.044, -1.453, 8.449], [-2.524, -1.453, 8.464], [-2.532, -1.451, 9.849], [-5.047, 2.937, 9.86], [-1.248, 0.692, 9.864], [-3.764, 0.728, 9.87], [-2.535, 2.913, 9.877], [-1.254, 5.096, 9.877], [-5.05, -1.444, 9.877], [-5.008, 1.586, 11.752], [-1.351, 2.014, 11.76], [-0.826, -0.146, 13.503], [-4.255, -2.657, 13.505], [-3.276, 2.961, 13.512], [-3.154, 0.515, 13.521], [-1.022, 4.107, 13.536], [-5.032, 1.537, 15.507], [-2.43, -1.515, 15.516], [-1.322, 2.062, 15.512], [-3.349, 2.877, 17.457], [-4.256, -2.587, 17.465], [-0.83, -0.036, 17.457], [-3.213, 0.449, 17.458], [-1.324, 4.207, 17.452], [-5.045, 1.504, 19.399], [-2.394, -1.508, 19.412], [-1.35, 2.087, 19.407]]}, "structure_relaxed_in_r2scan": {"lattice_angstrom": [[-1.259, 6.541, 0.0], [-5.035, -4.361, 0.0], [-1.401, 0.183, 35.575]], "species": ["Si", "Si", "Si", "Si", "Si", "Lu", "Lu", "F", "F", "F", "F", "F", "F", "F", "C", "C", "C", "C", "C", "C", "C", "C", "C", "C", "C", "C", "C", "C", "C", "C", "C", "C", "C", "C", "C", "C", "C", "C", "C", "C", "C", "C", "C", "C", "C", "C", "C", "C", "C", "C", "C", "C", "C", "C", "C", "C", "C", "C", "C", "C", "C", "C", "C", "C", "C", "C", "C", "C", "C", "C", "C", "C", "C", "C", "C", "C", "C", "C", "C", "C", "C", "C", "C", "C", "C", "C", "C", "C", "C", "C", "C", "C", "C", "C", "C", "C", "C", "C", "C", "C", "C", "C", "C", "C", "C", "C", "C", "C", "C", "C", "C", "C", "C", "C", "C", "C", "C", "C", "C", "C", "C", "C", "C", "C", "C", "C", "C", "C", "C", "C", "C", "C", "C", "C", "C", "C", "C", "C", "C", "C", "F", "F", "F", "F", "F", "F", "F", "Lu", "Lu", "Si", "Si", "Si", "Si", "Si", "Lu", "Lu", "Lu", "Si", "Si", "Si", "Si", "Si", "Lu", "Lu", "Lu"], "cartesian_positions_angstrom": [[-4.31, 3.841, -13.818], [-5.246, -0.323, -13.757], [-1.954, 0.245, -14.034], [-2.182, 2.631, -13.755], [-5.901, 1.958, -13.836], [-5.235, -2.606, -11.925], [-2.448, 4.989, -11.982], [-2.537, -1.479, -9.868], [-5.048, -1.458, -9.878], [-2.509, 2.897, -9.87], [-5.071, 2.904, -9.876], [-1.241, 5.085, -9.874], [-1.401, 0.309, -11.135], [-3.774, 0.73, -9.849], [-3.763, 0.732, -8.477], [-2.511, -1.452, -8.456], [-5.054, 2.914, -8.466], [-5.04, -1.468, -8.444], [-2.518, 2.893, -8.467], [-1.257, 0.73, -8.465], [-1.269, 5.093, -8.455], [-5.07, -2.927, -7.977], [-3.776, -0.727, -7.986], [-3.779, 3.63, -7.986], [-1.26, -0.691, -7.992], [-5.037, 1.456, -7.992], [-1.263, 3.631, -7.983], [-2.485, 1.434, -7.985], [-3.777, -0.729, -6.425], [-5.027, -2.902, -6.415], [-5.036, 1.454, -6.431], [-1.261, 3.632, -6.422], [-3.778, 3.63, -6.422], [-1.259, -0.738, -6.423], [-2.529, 1.457, -6.424], [-5.036, 0.0, -5.918], [-3.779, 2.178, -5.907], [-1.262, 2.177, -5.913], [-2.519, 4.357, -5.907], [-0.0, -0.002, -5.915], [-3.774, -2.181, -5.905], [-2.517, -0.001, -5.917], [-5.036, -0.0, -4.372], [-1.259, 2.182, -4.369], [-3.78, 2.18, -4.365], [-2.517, 4.358, -4.364], [-1.259, 6.542, -4.371], [-2.518, -0.001, -4.372], [-3.774, -2.179, -4.364], [-5.035, -1.453, -3.855], [-1.257, 5.088, -3.856], [-3.776, 0.725, -3.856], [-5.035, 2.907, -3.853], [-1.259, 0.727, -3.857], [-2.518, 2.906, -3.853], [-2.517, -1.454, -3.853], [-5.036, -1.454, -2.313], [-1.259, 5.088, -2.313], [-3.777, 0.727, -2.313], [-5.036, 2.907, -2.313], [-1.259, 0.727, -2.313], [-2.518, 2.907, -2.313], [-2.518, -1.454, -2.313], [-3.777, -0.727, -1.799], [-5.036, 1.454, -1.799], [-2.518, 1.454, -1.799], [-3.777, 3.634, -1.799], [-5.036, -2.907, -1.799], [-1.259, 3.634, -1.799], [-1.259, -0.727, -1.799], [-3.777, -0.727, -0.257], [-5.036, 1.454, -0.257], [-2.518, 1.454, -0.257], [-3.777, 3.634, -0.257], [-5.036, -2.907, -0.257], [-1.259, 3.634, -0.257], [-1.259, -0.727, -0.257], [-2.518, 0.0, 0.257], [-3.777, 2.18, 0.257], [-1.259, 2.18, 0.257], [-2.518, 4.361, 0.257], [-3.777, -2.18, 0.257], [-5.036, 0.0, 0.257], [-1.259, 6.541, 0.257], [-2.518, 0.0, 1.799], [-3.777, 2.18, 1.799], [-1.259, 2.18, 1.799], [-2.518, 4.361, 1.799], [-3.777, -2.18, 1.799], [-5.036, 0.0, 1.799], [-1.259, 6.541, 1.799], [-1.259, 0.727, 2.313], [-2.518, 2.907, 2.313], [-5.036, -1.454, 2.313], [-1.259, 5.088, 2.313], [-2.518, -1.454, 2.313], [-3.777, 0.727, 2.313], [-5.036, 2.907, 2.313], [-1.258, 0.725, 3.855], [-2.519, 2.909, 3.853], [-5.035, -1.453, 3.855], [-1.257, 5.087, 3.853], [-2.517, -1.452, 3.853], [-3.775, 0.727, 3.857], [-5.036, 2.909, 3.856], [-1.254, -0.729, 4.366], [-5.035, -2.907, 4.369], [-3.776, -0.728, 4.371], [-5.034, 1.454, 4.368], [-3.777, 3.639, 4.368], [-2.515, 1.455, 4.368], [-1.261, 3.632, 4.366], [-3.776, -0.726, 5.916], [-1.257, -0.729, 5.908], [-3.776, 3.636, 5.91], [-2.517, 1.452, 5.912], [-5.031, 1.453, 5.912], [-5.033, -2.908, 5.915], [-1.261, 3.635, 5.906], [-2.517, 4.361, 6.426], [-5.032, -4.364, 6.42], [-5.043, -0.006, 6.421], [-3.775, -2.18, 6.428], [-3.773, 2.19, 6.421], [-2.508, -0.004, 6.424], [-1.257, 2.182, 6.419], [-6.291, 2.179, 7.98], [-2.549, 0.016, 7.988], [-2.514, 4.362, 7.989], [-3.774, -2.18, 7.994], [-1.257, 2.182, 7.979], [-3.775, 2.142, 7.984], [-5.002, 0.017, 7.986], [-1.267, 0.724, 8.441], [-3.78, 0.727, 8.471], [-5.022, 2.896, 8.458], [-2.523, 2.9, 8.448], [-1.241, 5.084, 8.456], [-5.033, -1.443, 8.469], [-2.518, -1.442, 8.482], [-2.516, -1.45, 9.855], [-5.019, 2.886, 9.886], [-1.221, 0.72, 9.863], [-3.341, 0.84, 11.155], [-2.519, 2.929, 9.867], [-1.24, 5.082, 9.882], [-5.042, -1.446, 9.883], [-5.124, 1.465, 11.913], [-1.655, 1.918, 11.84], [-1.099, -0.16, 13.701], [-4.472, -2.721, 13.687], [-3.502, 2.873, 13.738], [-3.372, 0.473, 14.014], [-1.421, 4.137, 13.736], [-5.291, 1.568, 15.777], [-2.559, -1.59, 15.788], [-1.529, 2.047, 15.765], [-3.539, 2.83, 17.746], [-4.432, -2.66, 17.756], [-1.04, -0.058, 17.747], [-3.365, 0.435, 17.754], [-1.571, 4.201, 17.744], [-5.253, 1.543, 19.687], [-2.511, -1.608, 19.733], [-1.534, 2.053, 19.726]]}}], "notes_on_the_results": {"notes": ["in cells 1 and 2 some or most of the terminating atoms have left the carbon, so the face is no longer as it's named", "the relaxation of cell 1 stopped before it had settled, so those values aren't a fully relaxed interface's", "at electron barriers under 0.36 eV the Fermi level is inside r²SCAN's own conduction band, whose electrons may hold the barrier up", "the search could add or remove atoms at the chemical potentials given, as if from a reservoir, and the interface energy includes what that gained; had the two crystals been their only source, with pure elements left over, the same cells would give −5.32 J/m², or less if those elements reacted in turn"]}, "run_times": ["structure search with the learned potential PET-MAD, 2 runs (165 to 249 atoms): 1,377 to 1,684 s each on 16 vCPUs (AMD EPYC).", "r²SCAN relaxation in our DFT code, 2 runs (165 to 249 atoms): 804 to 4,526 s each on 16 vCPUs (AMD EPYC).", "r²SCAN single point in our DFT code, 2 runs (165 to 249 atoms): 844 to 2,214 s each on 16 vCPUs (AMD EPYC)."]}